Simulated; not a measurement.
{"formula": "BiB3O6", "space_group": "Pca2_1", "property": "point defect", "of": {"defect": "N on O's site", "site": ["O", "4a", 0.0181, 0.8722, 0.7263]}, "method": {"name": "r²SCAN supercell at one k-point, searched from several starting structures in PBEsol, relaxed in VASP, given its energies by single points in our DFT code, corrected for its size, and set against HSE06's band edges", "program": "VASP 6.6.1 for the supercells' structures, with our DFT code for their energies, our DFT code for the band edges and the permittivity, and pydefect 0.10.1 for the correction", "known_error": "Twenty-four acceptors' levels were 0.26 eV from measured ones on average, and mostly too deep; formation energies were 0.5 eV off for Schottky and Frenkel pairs, nearly all in halides, and a like calculation of neutral oxygen vacancies was 0.8 eV off. All those tests but the oxygen vacancies' had VASP's energies for the supercells, and not our DFT code's. The cells weren't relaxed again in our DFT code, which would usually change the energies only slightly. A capture's relaxation and emission peak are more sensitive to that."}, "notes": ["Only the nearest neighbours are listed, so longer bonds may be left out. In such a compound of Bi, HSE06's gap may be too wide as well as too narrow, and the levels' depths err with it. The edges' error also passes into the formation energies of charged states, and of those with a shallow or localised carrier.", "The remaining notes are on the crystal's structure and ground state.", "With spin–orbit coupling a gap in r²SCAN is usually too narrow, so it needn't be nearer the real one than the gap without."], "caution": "Some of these results are doubtful; see the notes after them.", "structure": {"cell": {"a": 18.464, "b": 4.461, "c": 4.288}, "sites": [["Bi", "4a", 0.1622, 0.1548, 0], ["B", "4a", 0.0016, 0.8245, 0.0808], ["B", "4a", 0.0723, 0.6717, 0.5529], ["B", "4a", 0.2128, 0.634, 0.5298], ["O", "4a", 0.0181, 0.8722, 0.7263], ["O", "4a", 0.0602, 0.3617, 0.628], ["O", "4a", 0.0679, 0.7365, 0.2231], ["O", "4a", 0.1458, 0.7572, 0.6621], ["O", "4a", 0.2116, 0.3093, 0.5374], ["O", "4a", 0.2244, 0.7466, 0.2114]], "relaxed_in": "r²SCAN", "starting_structure": "a calculated one from the Materials Project"}, "values": {"host_band_gap_eV": 5.37, "stable_charges": [1, 0, -1], "transition_levels": [{"charges": "+1/0", "above_valence_band_eV": null, "below_conduction_band_eV": null}, {"charges": "0/-1", "above_valence_band_eV": 2.0, "below_conduction_band_eV": 3.38}], "formation_energy_with_fermi_level_at_valence_band_top_eV": {"+1": null, "0": 2.66, "-1": 4.66}, "formation_energy_with_fermi_level_in_mid_gap_eV": 1.97, "growth_for_these_energies": {"favours_the_defect": "most", "chemical_potentials_from_elements_at_0_K_eV": {"N": -1.03, "O": -2.66}, "in_equilibrium_with": ["elemental Bi", "N₂ gas at 1000 K and 1 bar", "solid B₂O₃ from the Materials Project"]}, "unpaired_electrons": {"+1": null, "0": 1, "-1": 0}, "capture_of_a_carrier": {"charge_before": 0, "captures": "electron", "zero_phonon_line_eV": 3.38, "relaxation_energy_eV": 1.3, "mean_phonon_energy_meV": 109, "huang_rhys_factor": null, "classical_barrier_to_nonradiative_capture_eV": 0.83, "emission_peak_if_radiative_eV": 2.08, "emission_width_at_300_K_eV": 0.9}}, "ground_state": {"method": "r²SCAN", "program": "our DFT code", "energy_above_hull_meV_per_atom": 0, "magnetic_order": "none"}, "notes_on_the_results": {"notes": ["Charges from +1 to −1 were calculated, in a supercell of 160 atoms whose images lie 8.9 Å apart. There, at one mean-value k-point, away from Γ, VASP relaxed eleven defect structures with PBEsol, and then, with r²SCAN, the best at each charge that the defect held. A relaxation stops, often at its first step in the second functional, once it is predicted to gain under 4 meV more in the first or 8 meV in the second, and that gain is counted. One that runs out of steps may have up to 50 meV left. The size correction (after Kumagai and Oba) uses a static permittivity of 16 to 27 by axis. Of three sites it is on the one that is lowest at a charge of −1, by 0.40 and 0.62 eV in PBEsol. Its other charges were started only there, and on another site its levels may differ. Of the six sites that O has, only three were calculated.", "Aligned by the mean electrostatic potential, HSE06's valence-band top lies 0.68 eV below r²SCAN's, and its conduction-band bottom 0.25 eV above r²SCAN's, whose gap is 4.45 eV with the supercell's settings. These values leave out spin–orbit coupling, which narrows the ground state's gap by 1.05 eV. Unless it is said below, a deep level stays put while those edges move, so its depth changes by that edge's shift.", "The formation energies and levels are from single points in our DFT code with r²SCAN, at the same k-point, on the structures that VASP relaxed: the perfect cell's and the defect's at charges of +1, 0 and −1. The elements' energies are our DFT code's too, as the chemical potentials are. The structures, the spins, the orbitals that decide which states count and the relaxation that follows a capture are VASP's. So are r²SCAN's own gap and band edges above, and the energy by which the perfect crystal traps a carrier, which therefore compares only roughly with the energies here.", "At a charge of −1, it has 3 B at 1.49 Å, where O had 3 B at 1.53 to 1.56 Å. At a charge of 0, with one unpaired electron and 69% of the atoms' spin on one N, it has 3 B at 1.56 Å, where O had 3 B at 1.53 to 1.56 Å. At a charge of +1, it has 3 B at 1.53 to 1.59 Å and 1 O at 1.55 Å, where O had 3 B at 1.53 to 1.56 Å, and one O atom has moved 0.7 Å towards the defect's site.", "At a charge of 0 the defect can capture an electron from the conduction-band bottom, which frees 3.38 eV. The atoms then move, by 4.8 amu^½ Å in mass-weighted distance, and give 1.30 eV to phonons, so the emission peaks at 2.08 eV. Of that relaxation, 0.28 eV is the correction for the cell's size, mostly for the ions' polarisation beyond it. The motion and its forces are only those within the cell. By the forces that set off that motion, the phonons' mean energy is 109 meV, and so the Huang–Rhys factor is 12. That makes the band 0.89 eV wide at half its height in the cold, and 0.90 eV at 300 K. The two states' parabolas cross 0.83 eV up, which is the classical barrier to capture without light. Any error in HSE06's gap passes into these energies. Stiff modes rule the phonons' mean energy, and far softer ones the atoms' motion, so that Huang–Rhys factor can't be trusted. The electron is taken from its band's edge, though by this method it first traps itself in this crystal, by 0.61 eV, which would lower the zero-phonon line by as much. In our tests in GaN, this method's emission peaks were 0.15 to 0.9 eV too low.", "N₂ and O₂ are taken as no richer than at 1000 K and 1 bar, and all else is at 0 K. With the Fermi level less than 0.72 eV below the conduction-band bottom its energy is below zero, so it would form until it had pushed the Fermi level back.", "With two or more holes, this defect may have a lower structure than the search found, since the atoms around it can then bond or move in more ways than were tried. So the values that this is likeliest to change aren't given, and the others are for the structures that were found.", "The remaining notes are on the crystal's structure and ground state.", "Without spin–orbit coupling, a wide gap in r²SCAN of an oxide of Bi is typically within about 10% of the measured edge of absorption."]}, "run_times": {"this_property": ["Our DFT code, r²SCAN single point, 5 runs: from 19 s (40 atoms, 30 k-points) to 2.6 min (160 atoms, 1 k-point, spin-polarised) on 4 vCPUs, summing to 6.1 min.", "Our DFT code, HSE06 single point with band energies (40 atoms, 18 k-points, bands at 5 k-points): 3.0 min on 16 vCPUs (AMD EPYC).", "Our DFT code, r²SCAN single point with band energies (40 atoms, 50 k-points, bands at 4 k-points): 15 s on 16 vCPUs (AMD EPYC).", "Our DFT code, r²SCAN DFPT Γ-point phonons, permittivity and Born charges with their ground state (40 atoms, 30 k-points, further k-points of its own for the field's response): 2.3 min on 16 vCPUs (AMD EPYC).", "pydefect, finite-size charge corrections, 12 runs: 2 to 4 s each on 4 vCPUs (AMD EPYC), summing to 33 s.", "Its runs, timed or not, include those on the perfect crystal, and any on an element, but not those behind its hull of competing phases."]}}